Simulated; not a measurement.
{"formula": "Ti6PdAl3", "space_group": "P2_1/m", "property": "relaxed structure and formation energy", "method": {"name": "r²SCAN", "program": "dft", "known_error": "On alloys and other crystals with few anions or none in our tests, it missed measured formation enthalpies by 0.05 eV per atom and volumes by 1.5% on average. Its competing phases and elements may have used any of our builds. Put on one zero, their energies agreed within 0.13 meV per atom in nine of ten, but about one magnetic run in fifty ended in another state."}, "notes": ["A learned potential took the relaxation's first steps, and DFT finished it. No distortion of lower symmetry was looked for, except any that an order of spins or orbitals brings, so the crystal may be unstable against one.", "The hull is built from a list of measured and predicted phases of these elements, in the same method. Most of those were relaxed by a learned potential and then loosely by DFT, which in a few left the potential's cell as it was.", "In our tests the cohesive energies of 22 transition metals missed by 0.4 eV per atom on average, and a compound carries its elements' errors in proportion.", "The states at the Fermi level are averaged over about 0.1 eV.", "A label such as Ti1 counts that element's sites, in the structure's order.", "The formation energy is relative to ω-Ti (lower in r²SCAN than its usual form), fcc Pd (ferromagnetic in r²SCAN, unlike the real metal; the moments lower that metal by about 10 meV per Pd atom) and fcc Al.", "Our list of phases has no other structure of this formula, so none was compared.", "r²SCAN can give a metal moments that are too large, or that the real one lacks, and can choose the wrong order."], "structure": {"cell": {"a": 7.658, "b": 4.623, "c": 9.697, "beta": 108.78}, "sites": [["Ti", "2e", 0.0078, 0.25, 0.3495], ["Ti", "2e", 0.198, 0.25, 0.6398], ["Ti", "2e", 0.3961, 0.25, 0.4336], ["Ti", "2e", 0.5997, 0.25, 0.2254], ["Ti", "2e", 0.8037, 0.25, 0.0468], ["Ti", "2e", 0.9885, 0.25, 0.83], ["Pd", "2e", 0.3962, 0.25, 0.936], ["Al", "2e", 0.2036, 0.25, 0.1314], ["Al", "2e", 0.5984, 0.25, 0.7438], ["Al", "2e", 0.7934, 0.25, 0.5299]], "relaxed_in": "r²SCAN", "before_relaxation": {"source": "a calculated one from the Alexandria database", "space_group": "P2_1/m", "cell": {"a": 7.607, "b": 4.646, "c": 9.674, "beta": 108.16}, "sites": [["Ti", "2e", 0.008, 0.25, 0.3445], ["Ti", "2e", 0.1947, 0.25, 0.637], ["Ti", "2e", 0.3942, 0.25, 0.4312], ["Ti", "2e", 0.6026, 0.25, 0.2263], ["Ti", "2e", 0.8063, 0.25, 0.0463], ["Ti", "2e", 0.9853, 0.25, 0.8295], ["Pd", "2e", 0.397, 0.25, 0.9365], ["Al", "2e", 0.2049, 0.25, 0.13], ["Al", "2e", 0.5956, 0.25, 0.7436], ["Al", "2e", 0.7936, 0.25, 0.5297]]}}, "values": {"formation_energy_eV_per_atom": -0.386, "energy_above_hull_meV_per_atom": 44, "cohesive_energy_eV_per_atom": 4.68, "band_gap_eV": 0.0, "states_at_fermi_level_per_eV_per_atom": 0.62, "unenhanced_sommerfeld_coefficient_mJ_per_K2_per_mol_of_atoms": 1.46, "density_g_per_cm3": 4.85, "volume_Å3_per_atom": 16.25, "magnetic_order": "antiferromagnetic", "kind_of_order_is_decided_in_this_method": true, "net_moment_μB_per_formula_unit": 0.0, "dimensions_of_bonding": 3, "is_polar": false, "nearest_neighbours_Å": {"Ti–Ti": 2.68, "Ti–Pd": 2.74, "Pd–Al": 2.75, "Ti–Al": 2.76}, "neighbours": {"Ti1": "8 Ti at 2.72 to 2.97 Å and 4 Al (1 at 2.76, 2 at 2.81 and 1 at 2.96 Å) [anticuboctahedron]", "Ti2": "7 Ti at 2.72 to 2.87 Å, 1 Pd at 2.78 Å and 4 Al (2 at 2.85, 1 at 2.90 and 1 at 2.93 Å) [anticuboctahedron]", "Ti3": "7 Al at 2.81 to 2.91 Å and 5 Ti (1 at 2.82, 3 at 2.87 and 1 at 2.92 Å) [anticuboctahedron]", "Ti4": "5 Ti at 2.68 to 2.97 Å, 3 Pd (1 at 2.74 and 2 at 2.80 Å) and 4 Al (2 at 2.83, 1 at 2.85 and 1 at 2.87 Å) [anticuboctahedron]", "Ti5": "5 Ti at 2.68 to 2.89 Å, 3 Pd (2 at 2.81 and 1 at 2.96 Å) and 4 Al (1 at 2.85, 2 at 2.88 and 1 at 2.90 Å) [anticuboctahedron]", "Ti6": "6 Ti at 2.81 to 2.90 Å, 5 Al (1 at 2.81, 3 at 2.83 and 1 at 2.86 Å) and 1 Pd at 2.96 Å [anticuboctahedron]", "Pd": "8 Ti at 2.74 to 2.96 Å, 2 Al at 2.75 and 2.78 Å and 2 Pd at 2.85 Å [anticuboctahedron]", "Al1": "1 Pd at 2.75 Å, 2 Al at 2.82 Å and 9 Ti at 2.82 to 2.96 Å [anticuboctahedron]", "Al2": "1 Pd at 2.78 Å, 3 Al (2 at 2.82 and 1 at 2.92 Å) and 8 Ti at 2.83 to 2.91 Å [anticuboctahedron]", "Al3": "11 Ti at 2.76 to 2.93 Å and 1 Al at 2.92 Å [anticuboctahedron]"}, "lowest_mixture_of_other_formulas": [{"formula": "Ti3Al", "space_group": "P6_3/mmc", "share_of_atoms": 0.64, "formation_energy_eV_per_atom": -0.296, "structure_is_from": "the Materials Project"}, {"formula": "TiPdAl", "space_group": "P6_3/mmc", "share_of_atoms": 0.24, "formation_energy_eV_per_atom": -0.691, "structure_is_by_analogy": true}, {"formula": "Ti2PdAl3", "space_group": "P6_3/mmc", "share_of_atoms": 0.12, "formation_energy_eV_per_atom": -0.625, "structure_is_by_analogy": true}], "energy_above_that_mixture_meV_per_atom": 44}, "run_times": {"relaxation_and_ground_state": ["The learned potential PET-MAD, first guess at the structure, which DFT may not use (20 atoms): 13 s on 4 vCPUs (AMD EPYC).", "r²SCAN single point (20 atoms, 36 k-points, spin-polarised): 6.0 min on 4 vCPUs (Intel Xeon).", "r²SCAN single point, 5 runs (spin-polarised, light settings): from 64 s (20 atoms, 140 k-points) to 3.6 min (40 atoms, 70 k-points) on 16 vCPUs (AMD EPYC), summing to 9.2 min.", "r²SCAN relaxation, 2 runs (spin-polarised): 48 s (20 atoms, 120 k-points, 5 steps) and 1.8 min (40 atoms, 60 k-points, 7 steps) on 16 vCPUs (AMD EPYC).", "r²SCAN single point, 58 runs: from 14 s (20 atoms, 140 k-points, spin-polarised, light settings) to 2.5 min (40 atoms, 72 k-points, spin-polarised, light settings) on 16 vCPUs, summing to 41 min.", "r²SCAN single point with band energies (40 atoms, 144 k-points, bands at 136 k-points, spin-polarised): 3.3 min on 16 vCPUs (Intel Xeon).", "Together these used 15 vCPU-hours."]}}